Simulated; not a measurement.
{"formula": "Y6BiP2Se3", "space_group": "C2/m", "property": "plasma frequency and Fermi velocity", "method": {"name": "r²SCAN+rVV10", "program": "The DFT code and BoltzTraP2 26.3.1", "known_error": "In our tests on 28 metals, its plasma frequencies missed the measured ones by 13% in the median and were mostly too high, most of all in the magnets Fe and FeSn, at 1.7 and 2.6 times the measured."}, "notes": ["BoltzTraP2 interpolated the bands from 4483 irreducible k-points. The sums over the Fermi surface are at 300 K, without spin–orbit coupling. The plasma frequency is Drude's, unscreened. All electrons are taken to have one mean free path λ, which isn't calculated. Correlations that make electrons heavier are left out."], "structure": {"cell": {"a": 17.939, "b": 4.088, "c": 8.284, "beta": 103.08}, "sites": [["Y", "4i", 0.1732, 0, 0.5735], ["Y", "4i", 0.1738, 0, 0.1103], ["Y", "4i", 0.4904, 0, 0.7314], ["Bi", "2a", 0, 0, 0], ["P", "4i", 0.3317, 0, 0.6622], ["Se", "2c", 0, 0, 0.5], ["Se", "4i", 0.3372, 0, 0.1655]], "relaxed_in": "r²SCAN+rVV10", "starting_structure": "a calculated one from the Alexandria database"}, "values": {"plasma_frequency_eV": 3.09, "rms_fermi_velocity_1e5_m_per_s": 5.38, "resistivity_times_mean_free_path_1e-16_ohm_m2": 29.7, "lowest_plasma_frequency_eV": 2.39, "highest_plasma_frequency_eV": 3.58, "resistivity_times_mean_free_path_along_best_axis_1e-16_ohm_m2": 22.9, "resistivity_times_mean_free_path_along_worst_axis_1e-16_ohm_m2": 48.0}, "ground_state": {"method": "r²SCAN+rVV10", "program": "dft", "energy_above_hull_meV_per_atom": 41, "magnetic_order": "none"}, "notes_on_the_results": {"notes": ["The plasma frequency is 3.58 eV along b, 3.19 at 2° from a and 2.39 at 2° from the normal to the ab plane, with a root mean square of 3.09. On their own k-mesh, these sums have 0.31 states per eV and atom at the Fermi level.", "The resistivity times λ is 22.9 × 10⁻¹⁶ Ω m² along b, 27.3 at 2° from a and 48.0 at 2° from the normal to the ab plane, with a harmonic mean of 29.7."]}, "run_times": {"this_property": ["r²SCAN+rVV10 single point with band energies, 11 runs (12 atoms, 160 k-points): from 14 s (bands at 82 k-points) to 60 s (bands at 1,494 k-points) on 16 vCPUs (AMD EPYC), summing to 6.2 min.", "BoltzTraP2, band interpolation and Boltzmann transport, 4 runs (12 atoms, 5 bands): from 2 s (82 irreducible k-points) to 8 s (1,453 irreducible k-points) on 4 vCPUs (AMD EPYC), summing to 15 s.", "BoltzTraP2, band interpolation and Boltzmann transport (12 atoms, 5 bands, 4,483 irreducible k-points): 40 s on 32 vCPUs (Intel Xeon).", "Together these used 2.0 vCPU-hours."]}}